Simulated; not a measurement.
{"defect": "Zn in place of Hf", "place": "1.0 Å into the amorphous HfO₂ from interface 2, amorphous InGaZn₄O₇ over amorphous HfO₂", "stack": "amorphous HfO₂ on amorphous InGaZn₄O₇", "series": ["Zn on the Hf site of amorphous HfO₂ in a stack of amorphous HfO₂ on amorphous InGaZn₄O₇, by its depth at interface 2, amorphous InGaZn₄O₇ over amorphous HfO₂"], "model": "The clean cell has 263 atoms and is 11.0 × 11.0 Å in the plane. It repeats 14 Å of amorphous InGaZn₄O₇ and 12 Å of amorphous HfO₂, with no vacuum. The periodic stack has 14 Å of amorphous InGaZn₄O₇ and 12 Å of amorphous HfO₂, with two abrupt interfaces and no hydrogen. Both glasses were melted and quenched together, with walls to keep their cations from mixing, on the learned potential NEP89, and then annealed on the learned potential PET-MAD, while a restraint kept the layers from polarising along the normal. This one was chosen from 10 that r²SCAN relaxed, by their energies, gaps, built-in fields and odd coordinations. r²SCAN aged it by keeping whichever of 560 local disturbances lowered it, and relaxed its atoms and its period at a fixed area. It is one model of many possible local structures.", "method": "Plane-wave PAW DFT in our DFT code, with waves that fade out about a cutoff of 510 eV and end at 561, the one k-point (¼, ¼, ¼) and 0.01 eV of Gaussian smearing. The meta-GGA r²SCAN and the screened hybrid HSE06 each relaxed all the atoms, at a fixed lattice. The learned potential PET-MAD, which knows no charge, relaxed 46 starts near this site and proposed 14 forms. Rough neutral single points, and then the relaxed states' orbitals, suggested which charges could be stable with the Fermi level between about -0.2 and 4.1 eV on HSE06's scale below. No charge past ±4 was tried, nor past ±2 in a cell that differs from the clean one only by an O atom or an added H. r²SCAN relaxed the likeliest forms, and some that were built by rule, with the charge +4, +3, +2, +1, 0, −1 or −2. In each charge that it held, it also relaxed any new form among the lowest two that another learned potential found from those forms and 32 or more distortions. That search had two rounds, whose starts and forms are counted together, repeats included. The second had more and other distortions, and handed up to twice as many forms to r²SCAN. HSE06 relaxed the lowest of them and further starts, with the charge +2, +1, 0, −1 or −2. Each charge's lowest state was then solved again, in every functional, with a free spin and a search for lower electronic states. A charge counts only if it stays at the defect. Its periodic images are removed by this study's own solution of Komsa and Pasquarello's model, with a Gaussian charge and a fitted dipole between layers of calculated permittivity, lined up at the far atoms. As a check, HSE06 relaxed each state again in a cell of twice the area, without that search. A layer's band edges are calculated apart, in the same functional on a k-mesh, and lined up by the potential at its inner atoms. They are the bulk material's, and lack a thin layer's confinement, though a monolayer's are those of the lone sheet. A crystal's have r²SCAN's shift from spin–orbit coupling, which nothing else has, and a glass's lie in the tails of its bands. No energy has vibrations or temperature.", "known_errors": "Against 10 measured levels of dangling bonds at Si and SiC under SiO₂, HSE06 was 0.58 eV off on average (28% of the gap). That failed our check, as it did no better between like cases than predicting no change. On Si its +1/0 levels were on average 0.31 eV too low (28%), and its 0/−1 levels 0.13 eV too high (12%). On SiC those of a C adatom over a second-layer C, which may not be the measured centre, were 2.01 eV too high (62%). Against 46 measured levels of main-group defects in bulk crystals, placed in the middle of such stacks' channels, HSE06 gave a value for 43, and was 0.13 eV off on average (7% of the gap). That missed our marks, but beat predicting no change between like cases. Against 24 measured levels of transition metals placed likewise, HSE06 was 0.18 eV off on average (13% of the gap). That passed our check. Against 9 measured levels in insulators, which are less surely assigned, HSE06 gave a value for 7, and was 0.54 eV off on average (8% of the insulator's calculated gap), mostly too low. That missed our marks, but beat predicting no change between like cases. Against 36 measured valence offsets at insulators, HSE06 was 0.73 eV off on average (36% of their size), mostly too low. That missed our marks, but beat predicting no change between like cases. HSE06's isotropic hyperfine couplings were a median of 22% from 9 measured ones. That missed our marks, but beat predicting no change between like cases. A 4×4 k-mesh moved r²SCAN's formation energies of seven defects by up to 0.03 eV (about 1%) in a stack on Si that is 12 Å wide, and a Si vacancy's by 0.18 eV (about 5%) in one of 11 Å. The search for forms had one round unless the method says two, and it can miss a lower one, above all in a glass. After one round, a harder search put some charge over 0.1 eV lower in r²SCAN in 18 of 70 random defects, by 0.55 eV on average (19% of those formation energies) and up to 1.3. After two, a third round did so in 8 of 50 others, by 0.47 eV on average (23% of those formation energies) and up to 1.0. A state with fewer than two unpaired electrons had our DFT code's light search for lower electronic states, and its standard one lowered none of 180 such states. In 139 defects, VASP's r²SCAN levels on the same structures differed by 0.02 eV on average (0.8% of the first layer's HSE06 gap).", "notes": ["In HSE06 these atoms have left their sites in the clean stack, by up to 1.9 Å: in charge +2, Zn45, O114, O135 and O214. The energies and levels of such a charge include that rearrangement.", "In HSE06's charge +2 and +1 the stack has rebonded well beyond the defect, and an atom over 5 Å away has moved by over 1 Å. Its energy and levels include that rearrangement.", "In HSE06's charge +2 and 0 the stack's own anions have bonded to each other (O188–O197 and O188–O214), which takes two holes. A level that makes such a bond may be the stack's own, and the search reaches it beside only some defects.", "In HSE06's charge +2 and −2 the atoms that have moved or rebonded reach nearly or right across the cell, so that form may need its own periodic images. ", "The defect may have further levels in its own layer's wider gap, since a charge whose orbital lies in the bands of amorphous InGaZn₄O₇ can't be kept on it here."], "conventions": "Edges, levels and orbitals count from each functional's own valence edge of amorphous InGaZn₄O₇, where that layer comes nearest to the defect. A formation energy has the Fermi level there, and exchanges atoms with hcp Zn and hcp Hf. A solid element has its r²SCAN structure, a dense k-mesh, and no spin unless it's Cr, Mn, Fe, Co or Ni. A hybrid's energy for a metal is a doubtful zero, as the program often warned there of an unstable state, and its search lowered Co and Ni by 0.1 to 0.3 eV an atom. Atoms keep their numbers in the clean stack. The near atoms' places count from the defect's centre, with z across the layers. Each is at its periodic image nearest that, so a bond may cross the cell's edge. An IAO charge is an atom's charge in our DFT code's intrinsic atomic orbitals. A distortion includes any shift of whole layers against each other, which so small a cell can exaggerate.", "the_site_in_the_clean_stack_in_HSE06": {"atoms": [{"atom": "Hf148", "bonds_angstrom": ["O 2.053", "O 2.086", "O 2.096", "O 2.116", "O 2.210", "O 2.232", "O 2.305"], "iao_charge": 1.52}]}, "band_edges_eV": {"HSE06": {"amorphous InGaZn₄O₇": {"valence": 0.0, "conduction": 2.47}, "amorphous HfO₂": {"valence": 0.01, "conduction": 5.56}}, "HISS": {"amorphous InGaZn₄O₇": {"valence": 0.0, "conduction": 3.4}, "amorphous HfO₂": {"valence": -0.02, "conduction": 6.34}}, "TASK": {"amorphous InGaZn₄O₇": {"valence": 0.0, "conduction": 2.25}, "amorphous HfO₂": {"valence": -0.18, "conduction": 5.14}}, "r²SCAN": {"amorphous InGaZn₄O₇": {"valence": 0.0, "conduction": 1.32}, "amorphous HfO₂": {"valence": -0.11, "conduction": 4.34}}}, "lowest held charges as the Fermi level rises through the gap of amorphous InGaZn₄O₇": {"HSE06": ["+2", "0", "−2"], "HISS": ["+2", "0", "−2"], "TASK": ["+2", "+1", "0", "−2"]}, "charge_transition_levels": [{"charges": "+2/+1", "eV": {"HSE06": 1.75, "HISS": 2.27, "TASK": 0.37}, "against amorphous InGaZn₄O₇": {"in the gap": ["HSE06", "HISS", "TASK"]}, "in_HSE06": {"both_charges_can_be_the_lowest": false, "mass_weighted_distortion_angstrom_root_u": 29.9, "note": "The two charges differ in their bonds, so the distortion and any relaxation energy include that rebonding, which may have a barrier.", "from the edges of amorphous InGaZn₄O₇, eV": {"over_valence": 1.75, "under_conduction": 0.73}, "from the edges of amorphous HfO₂, eV": {"over_valence": 1.74, "under_conduction": 3.82}}}, {"charges": "+2/0", "eV": {"HSE06": 1.55, "HISS": 2.06, "TASK": 0.39}, "against amorphous InGaZn₄O₇": {"in the gap": ["HSE06", "HISS", "TASK"]}, "in_HSE06": {"both_charges_can_be_the_lowest": true, "mass_weighted_distortion_angstrom_root_u": 28.8, "note": "The two charges differ in their bonds, so the distortion and any relaxation energy include that rebonding, which may have a barrier.", "from the edges of amorphous InGaZn₄O₇, eV": {"over_valence": 1.55, "under_conduction": 0.92}, "from the edges of amorphous HfO₂, eV": {"over_valence": 1.54, "under_conduction": 4.01}}}, {"charges": "+1/0", "eV": {"HSE06": 1.36, "HISS": 1.84, "TASK": 0.4, "r²SCAN": 0.44}, "against amorphous InGaZn₄O₇": {"in the gap": ["HSE06", "HISS", "TASK", "r²SCAN"]}, "in_HSE06": {"both_charges_can_be_the_lowest": false, "mass_weighted_distortion_angstrom_root_u": 10.9, "note": "The two charges differ in their bonds, so the distortion and any relaxation energy include that rebonding, which may have a barrier.", "note_on_the_distortion": "Its largest move is Zn52's, about 5 Å from the defect, and may be a rearrangement of the stack's own. The atoms within 5 Å of the defect give 6.1 Å√u.", "from the edges of amorphous InGaZn₄O₇, eV": {"over_valence": 1.36, "under_conduction": 1.12}, "from the edges of amorphous HfO₂, eV": {"over_valence": 1.35, "under_conduction": 4.21}, "at the fixed atoms of charge +1": {"vertical_level_eV": 2.96, "relaxation_energy_eV": 1.6}, "eV in a cell of twice the area": 1.2}}, {"charges": "0/−1", "eV": {"HSE06": 2.26, "HISS": 2.84, "TASK": 0.97, "r²SCAN": 1.06}, "against amorphous InGaZn₄O₇": {"in the gap": ["HSE06", "HISS", "TASK", "r²SCAN"]}, "in_HSE06": {"both_charges_can_be_the_lowest": false, "note": "The two charges differ in their bonds, so the distortion and any relaxation energy include that rebonding, which may have a barrier.", "from the edges of amorphous InGaZn₄O₇, eV": {"over_valence": 2.26, "under_conduction": 0.21}, "from the edges of amorphous HfO₂, eV": {"over_valence": 2.25, "under_conduction": 3.3}, "eV in a cell of twice the area": 2.29}}, {"charges": "0/−2", "eV": {"HSE06": 1.84, "HISS": 2.35, "TASK": 0.74, "r²SCAN": 0.86}, "against amorphous InGaZn₄O₇": {"in the gap": ["HSE06", "HISS", "TASK", "r²SCAN"]}, "in_HSE06": {"both_charges_can_be_the_lowest": true, "mass_weighted_distortion_angstrom_root_u": 21.1, "note": "The two charges differ in their bonds, so the distortion and any relaxation energy include that rebonding, which may have a barrier.", "from the edges of amorphous InGaZn₄O₇, eV": {"over_valence": 1.84, "under_conduction": 0.63}, "from the edges of amorphous HfO₂, eV": {"over_valence": 1.83, "under_conduction": 3.72}}}, {"charges": "−1/−2", "eV": {"HSE06": 1.42, "HISS": 1.86, "TASK": 0.51, "r²SCAN": 0.65}, "against amorphous InGaZn₄O₇": {"in the gap": ["HSE06", "HISS", "TASK", "r²SCAN"]}, "in_HSE06": {"both_charges_can_be_the_lowest": false, "mass_weighted_distortion_angstrom_root_u": 19.4, "note": "The two charges differ in their bonds, so the distortion and any relaxation energy include that rebonding, which may have a barrier.", "from the edges of amorphous InGaZn₄O₇, eV": {"over_valence": 1.42, "under_conduction": 1.05}, "from the edges of amorphous HfO₂, eV": {"over_valence": 1.41, "under_conduction": 4.14}, "at the fixed atoms of charge −1": {"vertical_level_eV": 3.04, "relaxation_energy_eV": 1.61}, "at the fixed atoms of charge −2": {"vertical_level_eV": 0.29, "relaxation_energy_eV": 1.13}}}], "U = E(q+1) + E(q−1) − 2E(q), in eV, by q": {"+1": {"HSE06": -0.39, "HISS": -0.42, "TASK": 0.02}, "0": {"HSE06": 0.91, "HISS": 0.99, "TASK": 0.57, "r²SCAN": 0.62}, "−1": {"HSE06": -0.84, "HISS": -0.98, "TASK": -0.46, "r²SCAN": -0.41}}, "charge_states": [{"charge": "+2", "formation_energy_eV": {"HSE06": 6.23, "HISS": 5.75}, "in_HSE06": {"net_spin_moment_mu_B": 0, "atoms": [{"atom": "Zn264", "bonds_angstrom": {"O209": 1.955, "O263": 1.971, "O214": 2.018, "O226": 2.138, "O207": 2.198}, "iao_charge": 1.52}, {"atom": "Zn41", "bonds_angstrom": {"O223": 1.939, "O244": 2.003, "O222": 2.01, "O257": 2.123}, "bond_angles_degrees": [89.7, 92.5, 105.1, 105.3, 113.4, 145.8], "iao_charge": 1.51, "iao_charge_in_the_clean_stack": 1.51}, {"atom": "O73", "bonds_angstrom": {"Ga5": 1.827, "Zn55": 1.917, "In13": 2.233}, "bond_angles_degrees": [106.7, 119.8, 129.8], "iao_charge": -1.02, "iao_charge_in_the_clean_stack": -1.03}, {"atom": "Zn42", "bonds_angstrom": {"O198": 1.845, "O193": 1.918, "O259": 1.971}, "bond_angles_degrees": [93.4, 122.4, 139.5], "iao_charge": 1.47, "iao_charge_in_the_clean_stack": 1.48}, {"atom": "O188", "bonds_angstrom": {"O197": 1.392, "O214": 1.402}, "bond_angles_degrees": [109.0], "iao_charge": -0.1, "iao_charge_in_the_clean_stack": -0.91}, {"atom": "Zn45", "bonds_angstrom": {"O242": 1.989, "O257": 2.067, "O255": 2.083, "O249": 2.145}, "bond_angles_degrees": [77.7, 80.9, 104.9, 113.1, 127.4, 136.6], "iao_charge": 1.53, "iao_charge_in_the_clean_stack": 1.5}, {"atom": "O198", "bonds_angstrom": {"Zn42": 1.845, "Zn38": 2.006, "Hf179": 2.082}, "bond_angles_degrees": [96.4, 110.4, 125.7], "iao_charge": -1.15, "iao_charge_in_the_clean_stack": -1.37}, {"atom": "Zn51", "bonds_angstrom": {"O193": 1.895, "O252": 1.953, "O93": 2.188, "O110": 2.219}, "bond_angles_degrees": [81.1, 92.0, 93.5, 100.4, 113.1, 163.5], "iao_charge": 1.48, "iao_charge_in_the_clean_stack": 1.48}], "new_bonds_angstrom": {"Ga3–O67": 1.99, "In18–O226": 2.18, "Zn45–O255": 2.08, "Zn51–O93": 2.19, "Zn51–O110": 2.22, "Zn60–O74": 2.13, "O82–Hf152": 2.59, "O114–Hf180": 2.44, "O135–Hf165": 2.3, "O136–Hf164": 2.59, "Hf179–O198": 2.08, "Hf180–O214": 2.18, "Hf181–O237": 2.2, "O188–O197": 1.39, "O188–O214": 1.4, "O207–Zn264": 2.2, "O209–Zn264": 1.95, "O214–Zn264": 2.02, "O226–Zn264": 2.14, "O263–Zn264": 1.97}, "broken_bonds_angstrom": {"Zn41–O73": 2.64, "Zn42–O188": 2.43, "Zn45–O198": 3.65, "Zn51–O197": 2.36, "Zn51–O226": 3.08, "Zn54–O255": 2.44, "Zn60–O223": 2.55, "O72–Hf178": 3.4, "O75–Hf165": 3.22, "O114–Hf149": 4.26, "O135–Hf146": 3.63, "O135–Hf164": 3.77, "Hf144–O186": 2.93, "Hf147–O229": 2.85, "Hf160–O214": 3.26, "Hf166–O214": 3.82, "Hf179–O237": 3.14, "Hf180–O188": 2.85, "Hf181–O251": 2.95}, "largest_move_of_a_host_atom_angstrom": {"within 5 Å": 1.92, "beyond": 1.58}, "included_correction_for_periodic_images_eV": 0.06, "near_atoms_angstrom": {"Zn264": [0.04, 0.41, 0.53], "O214": [-0.18, -1.59, 0.52], "O207": [0.21, 1.33, -1.46], "O209": [-1.79, 1.09, 0.56], "O263": [1.92, 1.0, 0.65], "O188": [-0.32, -1.86, 1.89], "O226": [-0.05, 0.77, 2.64], "Hf166": [0.87, -0.11, -2.85], "Hf173": [-1.46, 2.62, -0.78], "O197": [0.94, -1.85, 2.48], "Hf151": [2.24, 2.17, -1.0], "In18": [2.02, 0.1, 2.66], "O231": [-0.25, 3.3, 0.66], "Hf180": [-1.36, -3.15, -0.43], "Hf179": [-3.47, 0.09, -0.01], "Zn30": [0.43, 2.62, 2.37], "O211": [2.73, 0.56, -2.23], "Zn38": [-1.97, 0.69, 2.94], "O198": [-3.3, -0.48, 1.99], "Zn42": [-2.63, -2.08, 2.6], "O257": [3.93, -0.67, 1.84], "O259": [-2.34, -3.63, 1.41], "O255": [4.06, 2.55, -0.29], "Zn45": [4.55, 1.21, 1.22], "Zn51": [-0.06, -1.61, 4.6], "O252": [1.5, -0.45, 4.74], "O242": [-4.66, 1.71, 0.5], "O193": [-1.44, -2.74, 3.95], "O93": [-1.47, 0.03, 4.92], "O223": [3.04, -3.11, 3.75], "Zn41": [4.62, -2.14, 3.2], "O244": [-5.38, -3.03, 1.7], "O249": [5.24, 2.44, 2.84], "O222": [4.78, -1.2, 4.96], "O110": [-0.42, -2.81, 6.43], "In13": [3.52, -4.62, 5.12], "Zn55": [-4.09, -5.23, 4.12], "Ga5": [-5.12, -2.47, 5.8], "O73": [-5.37, -3.98, 4.8]}}}, {"charge": "+1", "formation_energy_eV": {"HSE06": 7.98, "HISS": 8.02, "r²SCAN": 9.07}, "in_HSE06": {"net_spin_moment_mu_B": 1, "atoms": [{"atom": "Zn264", "bonds_angstrom": {"O263": 1.992, "O214": 2.02, "O207": 2.037, "O209": 2.038, "O188": 2.178}, "iao_charge": 1.51}, {"atom": "O197", "bonds_angstrom": {"O188": 1.299, "Zn58": 2.182, "In18": 2.407}, "bond_angles_degrees": [109.8, 118.0, 128.7], "iao_charge": -0.31, "iao_charge_in_the_clean_stack": -1.1}, {"atom": "O188", "bonds_angstrom": {"O197": 1.299, "Zn264": 2.178, "Hf180": 2.339}, "bond_angles_degrees": [99.5, 108.9, 129.0], "iao_charge": -0.3, "iao_charge_in_the_clean_stack": -0.91}, {"atom": "Zn25", "bonds_angstrom": {"O110": 1.968, "O103": 2.019, "O208": 2.049, "O246": 2.08}, "bond_angles_degrees": [87.8, 88.2, 103.1, 107.3, 118.4, 147.3], "iao_charge": 1.5, "iao_charge_in_the_clean_stack": 1.5}, {"atom": "O87", "bonds_angstrom": {"In22": 2.059, "In16": 2.144, "In19": 2.157}, "bond_angles_degrees": [91.9, 112.6, 153.9], "iao_charge": -0.88, "iao_charge_in_the_clean_stack": -0.9}, {"atom": "Zn38", "bonds_angstrom": {"O226": 1.948, "O189": 2.018, "O198": 2.03, "O209": 2.048}, "bond_angles_degrees": [85.5, 99.5, 104.2, 107.1, 124.3, 137.6], "iao_charge": 1.46, "iao_charge_in_the_clean_stack": 1.48}, {"atom": "O93", "bonds_angstrom": {"Ga1": 1.773, "Zn52": 1.96, "Zn51": 1.976}, "bond_angles_degrees": [88.2, 122.0, 149.7], "iao_charge": -1.14, "iao_charge_in_the_clean_stack": -1.14}, {"atom": "Zn42", "bonds_angstrom": {"O198": 1.876, "O193": 1.972, "O259": 1.984}, "bond_angles_degrees": [87.3, 130.4, 137.3], "iao_charge": 1.45, "iao_charge_in_the_clean_stack": 1.48}], "new_bonds_angstrom": {"Ga3–O67": 2.06, "In18–O226": 2.48, "Zn30–O263": 2.2, "Zn38–O209": 2.05, "Zn51–O93": 1.98, "Zn52–O134": 2.08, "Zn52–O226": 2.0, "Zn60–O74": 2.16, "Hf179–O198": 2.57, "Hf180–O214": 2.45, "O188–O197": 1.3, "O188–Zn264": 2.18, "O207–Zn264": 2.04, "O209–Zn264": 2.04, "O214–Zn264": 2.02, "O263–Zn264": 1.99}, "broken_bonds_angstrom": {"Zn25–O87": 2.6, "Zn38–O93": 3.15, "Zn42–O188": 2.89, "Zn51–O197": 2.73, "Zn52–O235": 3.11, "Zn52–O252": 3.01, "Zn60–O223": 2.73}, "largest_move_of_a_host_atom_angstrom": {"within 5 Å": 0.95, "beyond": 1.14}, "hirshfeld_spins": {"O197": 0.45, "O188": 0.44}, "hyperfine_couplings_MHz": [{"atom": "O197", "isotope": "O-17", "isotropic": -49.7, "principal_values": [-219.2, 32.7, 37.5]}, {"atom": "O188", "isotope": "O-17", "isotropic": -48.4, "principal_values": [-216.9, 34.0, 37.8]}, {"atom": "O214", "isotope": "O-17", "isotropic": -13.8, "principal_values": [-29.6, -6.1, -5.8]}, {"atom": "O120", "isotope": "O-17", "isotropic": -4.9, "principal_values": [-10.8, -2.0, -2.0]}], "localised_orbitals": [{"eV": 2.43, "spin": "down", "filling": 0.0, "share_on_the_near_atoms": 0.91, "largest_shares": {"O197": 0.42, "O188": 0.41}}], "included_correction_for_periodic_images_eV": 0.04, "near_atoms_angstrom": {"Zn264": [0.01, 0.03, -0.07], "O263": [1.58, 0.97, 0.72], "O209": [-1.85, 0.77, 0.33], "O214": [0.28, -1.63, -1.19], "O188": [-0.35, -1.67, 1.24], "O207": [0.18, 1.4, -1.57], "O197": [0.73, -1.89, 1.94], "O226": [-0.27, 0.66, 2.94], "Hf173": [-1.48, 2.56, -0.8], "Zn30": [0.55, 2.33, 2.11], "Hf166": [1.12, -0.32, -2.99], "Hf151": [2.23, 2.14, -0.97], "Zn38": [-2.12, 0.86, 2.36], "In18": [2.09, -0.01, 2.56], "O231": [-0.51, 3.25, 0.79], "Hf180": [-1.45, -3.08, -0.26], "O211": [2.76, 0.48, -1.99], "O198": [-3.73, -0.33, 2.03], "Zn42": [-2.9, -1.92, 2.57], "Zn51": [-0.28, -1.09, 4.35], "O259": [-2.44, -3.55, 1.54], "Zn58": [1.9, -3.73, 2.09], "O193": [-1.5, -2.47, 3.86], "Zn52": [-0.27, 1.63, 4.69], "O189": [-2.88, 2.46, 3.33], "O93": [-1.42, 0.18, 5.35], "Ga1": [-2.85, -0.34, 6.24], "O110": [-0.51, -2.86, 6.51], "O208": [2.7, -3.22, 6.66], "O103": [1.46, 5.49, 5.57], "Zn25": [0.9, -4.15, 6.97], "O246": [-0.14, 5.33, 7.93], "In19": [3.9, -3.84, 8.32], "In16": [1.03, 4.31, 9.44], "O87": [2.2, -4.92, 9.09], "In22": [1.22, -3.9, 10.59]}}, "change of HSE06's formation energy in a cell of twice the area, eV": 0.05, "higher_forms_without_the_electronic_search": {"r²SCAN": [{"eV_higher": 0.73, "net_spin_moment_mu_B": 1, "new_bonds_angstrom": {"Hf171–O202": 2.71, "O188–O214": 1.41, "O188–Zn264": 1.96, "O197–Zn264": 2.06, "O209–Zn264": 1.98, "O226–Zn264": 1.98, "O263–Zn264": 2.08}, "broken_bonds_angstrom": {"Zn42–O188": 4.11, "Hf147–O229": 2.9}}]}}, {"charge": "0", "formation_energy_eV": {"HSE06": 9.33, "HISS": 9.86, "r²SCAN": 9.51}, "in_HSE06": {"net_spin_moment_mu_B": 0, "atoms": [{"atom": "Zn264", "bonds_angstrom": {"O263": 1.989, "O214": 1.996, "O209": 2.089, "O188": 2.108, "O207": 2.141}, "iao_charge": 1.52}, {"atom": "Zn38", "bonds_angstrom": {"O226": 1.938, "O189": 2.0, "O209": 2.05, "O198": 2.053}, "bond_angles_degrees": [84.0, 100.4, 103.0, 106.0, 119.1, 143.6], "iao_charge": 1.47, "iao_charge_in_the_clean_stack": 1.48}, {"atom": "O93", "bonds_angstrom": {"Ga1": 1.76, "Zn52": 1.954, "Zn51": 2.039}, "bond_angles_degrees": [81.2, 129.8, 145.1], "iao_charge": -1.15, "iao_charge_in_the_clean_stack": -1.14}, {"atom": "Zn42", "bonds_angstrom": {"O198": 1.89, "O193": 1.973, "O259": 2.008}, "bond_angles_degrees": [86.2, 134.5, 138.3], "iao_charge": 1.45, "iao_charge_in_the_clean_stack": 1.48}, {"atom": "O188", "bonds_angstrom": {"O197": 1.452, "Zn264": 2.108, "Hf180": 2.201}, "bond_angles_degrees": [101.9, 104.4, 128.5], "iao_charge": -0.6, "iao_charge_in_the_clean_stack": -0.91}, {"atom": "Zn52", "bonds_angstrom": {"O93": 1.954, "O203": 2.028, "O226": 2.051, "O252": 2.265}, "bond_angles_degrees": [75.8, 82.4, 93.3, 97.6, 127.0, 155.8], "iao_charge": 1.49, "iao_charge_in_the_clean_stack": 1.48}, {"atom": "O235", "bonds_angstrom": {"Ga10": 1.849, "Zn56": 1.956, "Zn43": 1.974}, "bond_angles_degrees": [108.0, 112.9, 124.2], "iao_charge": -1.16, "iao_charge_in_the_clean_stack": -1.19}], "new_bonds_angstrom": {"Ga3–O67": 2.09, "In18–O226": 2.4, "Zn38–O209": 2.05, "Zn51–O93": 2.04, "Zn52–O226": 2.05, "Hf171–O202": 2.79, "Hf179–O198": 2.53, "O188–O197": 1.45, "O188–Zn264": 2.11, "O207–Zn264": 2.14, "O209–Zn264": 2.09, "O214–Zn264": 2.0, "O263–Zn264": 1.99}, "broken_bonds_angstrom": {"Zn38–O93": 2.96, "Zn42–O188": 2.61, "Zn52–O235": 2.46}, "largest_move_of_a_host_atom_angstrom": {"within 5 Å": 0.84, "beyond": 0.53}, "included_correction_for_periodic_images_eV": 0.0, "near_atoms_angstrom": {"Zn264": [0.0, 0.0, 0.0], "O263": [1.56, 1.02, 0.7], "O214": [0.51, -1.45, -1.27], "O209": [-1.87, 0.84, 0.4], "O188": [-0.61, -1.6, 1.23], "O207": [0.16, 1.5, -1.51], "O197": [0.53, -1.76, 2.11], "Hf173": [-1.45, 2.56, -0.75], "O226": [-0.25, 0.79, 3.0], "Hf151": [2.18, 2.15, -0.96], "In18": [1.99, 0.06, 2.53], "Hf166": [1.19, -0.34, -3.01], "Zn38": [-2.11, 0.85, 2.43], "Zn30": [0.45, 2.48, 2.26], "Hf180": [-1.5, -3.06, -0.16], "O211": [2.78, 0.54, -2.0], "O231": [-0.55, 3.35, 0.84], "Zn51": [-0.32, -1.2, 4.04], "Zn42": [-2.87, -1.93, 2.49], "O198": [-3.75, -0.32, 2.03], "O259": [-2.52, -3.66, 1.55], "O252": [1.48, -0.52, 4.53], "O193": [-1.62, -2.58, 3.87], "O189": [-2.9, 2.46, 3.31], "Zn52": [0.06, 1.19, 4.98], "O93": [-1.48, 0.01, 5.2], "O203": [-0.66, 2.76, 6.04], "Ga1": [-2.86, -0.39, 6.21], "O235": [0.45, 0.49, 7.31], "Zn43": [-0.21, -1.35, 7.62], "Zn56": [-0.9, 1.85, 7.72], "Ga10": [2.09, 1.12, 7.88]}}, "change of HSE06's formation energy in a cell of twice the area, eV": -0.11, "higher_forms_without_the_electronic_search": {"r²SCAN": [{"eV_higher": 0.4, "net_spin_moment_mu_B": 0, "new_bonds_angstrom": {"In18–O226": 2.48, "Zn38–O209": 1.97, "Zn51–O93": 2.0, "Zn52–O134": 2.07, "Zn52–O226": 2.08, "Zn54–O120": 2.06, "Zn60–O74": 2.11, "Hf179–O198": 2.62, "Hf183–O197": 2.25, "O188–Zn264": 1.89, "O197–Zn264": 2.02, "O207–O263": 1.51, "O214–Zn264": 1.97, "O263–Zn264": 2.01}, "broken_bonds_angstrom": {"In18–O263": 3.24, "Zn38–O93": 2.81, "Zn51–O197": 3.85, "Zn52–O235": 2.96, "Zn52–O252": 2.74, "Zn54–O255": 2.42, "Zn60–O223": 2.79, "O119–Hf171": 3.06, "Hf147–O229": 3.01, "Hf166–O207": 2.95}}, {"eV_higher": 0.51, "net_spin_moment_mu_B": 0, "new_bonds_angstrom": {"Zn38–O209": 2.06, "Zn51–O93": 2.03, "Zn52–O134": 2.1, "Zn52–O226": 1.97, "Zn58–O188": 2.04, "Hf179–O198": 2.62, "Hf180–O214": 2.26, "O188–O197": 1.47, "O197–Zn264": 2.03, "O207–Zn264": 2.19, "O209–Zn264": 2.02, "O214–Zn264": 2.06, "O263–Zn264": 2.01}, "broken_bonds_angstrom": {"Zn38–O93": 3.1, "Zn42–O188": 3.26, "Zn52–O235": 3.01, "Zn52–O252": 2.99, "Zn58–O197": 2.91, "Zn60–O223": 2.7, "O135–Hf166": 2.96}}, {"eV_higher": 0.58, "net_spin_moment_mu_B": 0, "new_bonds_angstrom": {"Hf171–O202": 2.76, "O188–O214": 1.45, "O188–Zn264": 1.99, "O197–Zn264": 2.15, "O209–Zn264": 2.06, "O226–Zn264": 2.05, "O263–Zn264": 2.05}, "broken_bonds_angstrom": {"Zn42–O188": 4.05, "Hf147–O229": 2.91}}, {"eV_higher": 0.74, "net_spin_moment_mu_B": 2, "new_bonds_angstrom": {"Hf180–O214": 2.39, "O188–Zn264": 1.96, "O209–Zn264": 2.05, "O214–Zn264": 2.15, "O226–Zn264": 2.13, "O263–Zn264": 2.02}, "broken_bonds_angstrom": {"O135–Hf166": 3.08}}, {"eV_higher": 1.04, "net_spin_moment_mu_B": 0, "new_bonds_angstrom": {"Hf180–O214": 2.38, "O188–Zn264": 1.92, "O197–Zn264": 2.18, "O209–Zn264": 2.15, "O214–Zn264": 2.17, "O226–Zn264": 2.13, "O263–Zn264": 2.02}, "broken_bonds_angstrom": {"O135–Hf166": 3.08}}]}}, {"charge": "−1", "formation_energy_eV": {"HSE06": 11.6, "HISS": 12.7, "r²SCAN": 10.57}, "in_HSE06": {"net_spin_moment_mu_B": 1, "atoms": [{"atom": "Zn264", "bonds_angstrom": {"O188": 1.973, "O209": 1.989, "O263": 2.019, "O226": 2.173}, "bond_angles_degrees": [85.8, 85.8, 92.2, 94.3, 124.0, 141.0], "iao_charge": 1.52}, {"atom": "O197", "bonds_angstrom": {"Zn58": 1.935, "Zn51": 1.993, "In18": 2.135}, "bond_angles_degrees": [91.5, 116.5, 123.3], "iao_charge": -0.93, "iao_charge_in_the_clean_stack": -1.1}, {"atom": "O188", "bonds_angstrom": {"Zn264": 1.973, "Hf180": 2.049, "Zn42": 2.082}, "bond_angles_degrees": [96.5, 112.8, 129.3], "iao_charge": -0.93, "iao_charge_in_the_clean_stack": -0.91}, {"atom": "O135", "bonds_angstrom": {"Hf149": 2.062, "Hf146": 2.079, "Hf164": 2.13}, "bond_angles_degrees": [105.4, 107.3, 140.0], "iao_charge": -0.77, "iao_charge_in_the_clean_stack": -0.82}, {"atom": "Hf166", "bonds_angstrom": {"O232": 2.034, "O207": 2.042, "O112": 2.078, "O211": 2.084, "O214": 2.16, "O114": 2.221}, "iao_charge": 1.55, "iao_charge_in_the_clean_stack": 1.56}], "new_bonds_angstrom": {"Hf180–O214": 2.31, "O188–Zn264": 1.97, "O209–Zn264": 1.99, "O226–Zn264": 2.17, "O263–Zn264": 2.02}, "broken_bonds_angstrom": {"O135–Hf166": 3.14}, "largest_move_of_a_host_atom_angstrom": {"within 5 Å": 0.48, "beyond": 0.35}, "hirshfeld_spins": {"O197": 0.5, "O188": 0.37}, "hyperfine_couplings_MHz": [{"atom": "O197", "isotope": "O-17", "isotropic": -97.2, "principal_values": [-268.8, -12.0, -10.8]}, {"atom": "O188", "isotope": "O-17", "isotropic": -91.8, "principal_values": [-222.0, -26.9, -26.5]}, {"atom": "Zn58", "isotope": "Zn-67", "isotropic": -12.7, "principal_values": [-15.2, -13.1, -9.8]}, {"atom": "Zn264", "isotope": "Zn-67", "isotropic": -14.6, "principal_values": [-15.2, -14.6, -13.9]}], "localised_orbitals": [{"eV": 2.76, "spin": "down", "filling": 0.0, "share_on_the_near_atoms": 0.79, "largest_shares": {"O197": 0.41, "O188": 0.31}}], "included_correction_for_periodic_images_eV": 0.04, "near_atoms_angstrom": {"Zn264": [-0.17, 0.0, 0.68], "O214": [0.17, -1.61, -1.11], "O263": [1.59, 0.99, 0.63], "O209": [-1.92, 0.82, 0.2], "O207": [0.1, 1.5, -1.55], "O188": [-0.97, -1.68, 1.33], "Hf166": [0.69, -0.15, -2.61], "O226": [-0.32, 0.69, 2.74], "O197": [1.09, -1.62, 2.11], "Hf173": [-1.5, 2.62, -0.72], "Hf151": [2.2, 2.16, -0.95], "Hf180": [-1.45, -2.97, -0.18], "In18": [2.24, 0.14, 2.45], "O211": [2.6, 0.49, -2.09], "Zn30": [0.35, 2.48, 2.37], "O231": [-0.47, 3.33, 0.82], "Zn51": [-0.12, -1.19, 3.63], "O112": [-0.97, -0.83, -3.66], "Zn38": [-2.22, 0.73, 3.15], "Zn42": [-2.71, -1.97, 2.44], "O114": [1.18, -2.14, -3.44], "Zn58": [1.85, -3.4, 2.09], "O232": [0.63, 1.08, -4.23], "Hf146": [4.28, -0.46, -2.79], "O135": [3.11, -0.95, -4.44], "Hf149": [2.17, -2.59, -5.27], "Hf164": [3.87, 0.23, -6.04]}}, "change of HSE06's formation energy in a cell of twice the area, eV": -0.08, "higher_forms_without_the_electronic_search": {"r²SCAN": [{"eV_higher": 0.21, "net_spin_moment_mu_B": 1, "new_bonds_angstrom": {"Zn30–O263": 2.02, "Zn51–O188": 2.03, "Zn52–O226": 2.09, "Zn54–O120": 2.02, "Hf171–O202": 2.55, "Hf180–O214": 2.36, "Hf183–O197": 2.11, "O188–Zn264": 2.01, "O207–Zn264": 2.29, "O209–Zn264": 2.06, "O214–Zn264": 2.06, "O263–Zn264": 2.04}, "broken_bonds_angstrom": {"Zn51–O197": 3.17, "O119–Hf171": 3.22, "Hf147–O229": 2.98}}, {"eV_higher": 0.35, "net_spin_moment_mu_B": 1, "new_bonds_angstrom": {"Zn52–O226": 2.17, "O188–Zn264": 1.97, "O197–Zn264": 2.17, "O209–Zn264": 2.16, "O214–Zn264": 2.04, "O263–Zn264": 2.04}}]}}, {"charge": "−2", "formation_energy_eV": {"HSE06": 13.02, "HISS": 14.55, "r²SCAN": 11.22}, "in_HSE06": {"net_spin_moment_mu_B": 0, "atoms": [{"atom": "Zn264", "bonds_angstrom": {"O188": 2.012, "O263": 2.027, "O209": 2.081, "O214": 2.081, "O207": 2.276}, "iao_charge": 1.51}, {"atom": "Zn51", "bonds_angstrom": {"O193": 1.91, "O226": 1.993, "O252": 1.999, "O188": 2.019}, "bond_angles_degrees": [81.8, 86.9, 94.8, 120.6, 125.3, 148.5], "iao_charge": 1.47, "iao_charge_in_the_clean_stack": 1.48}, {"atom": "O197", "bonds_angstrom": {"Zn58": 1.969, "Hf183": 2.098, "In18": 2.165}, "bond_angles_degrees": [95.2, 109.1, 124.0], "iao_charge": -0.99, "iao_charge_in_the_clean_stack": -1.1}, {"atom": "O119", "bonds_angstrom": {"Hf165": 1.995, "Hf152": 2.041, "Hf180": 2.116}, "bond_angles_degrees": [100.4, 127.8, 131.4], "iao_charge": -0.75, "iao_charge_in_the_clean_stack": -0.77}, {"atom": "Hf171", "bonds_angstrom": {"O94": 1.944, "O248": 2.063, "O88": 2.064, "O75": 2.095, "O247": 2.182, "O202": 2.582}, "iao_charge": 1.54, "iao_charge_in_the_clean_stack": 1.5}, {"atom": "Hf147", "bonds_angstrom": {"O255": 2.071, "O99": 2.074, "O94": 2.133, "O224": 2.17, "O242": 2.19, "O202": 2.211, "O69": 2.231}, "iao_charge": 1.48, "iao_charge_in_the_clean_stack": 1.51}, {"atom": "O229", "bonds_angstrom": {"Hf179": 2.03, "Hf178": 2.043, "Hf173": 2.138}, "bond_angles_degrees": [102.2, 111.8, 146.0], "iao_charge": -0.76, "iao_charge_in_the_clean_stack": -0.77}], "new_bonds_angstrom": {"Zn30–O263": 2.19, "Zn51–O188": 2.02, "Zn52–O226": 2.07, "Zn54–O120": 2.03, "Hf171–O202": 2.58, "Hf180–O214": 2.36, "Hf183–O197": 2.1, "O188–Zn264": 2.01, "O207–Zn264": 2.28, "O209–Zn264": 2.08, "O214–Zn264": 2.08, "O263–Zn264": 2.03}, "broken_bonds_angstrom": {"Zn51–O197": 3.05, "O119–Hf171": 3.2, "Hf147–O229": 2.96}, "largest_move_of_a_host_atom_angstrom": {"within 5 Å": 1.31, "beyond": 0.44}, "included_correction_for_periodic_images_eV": 0.14, "near_atoms_angstrom": {"Zn264": [-0.04, -0.06, 0.21], "O214": [0.28, -1.55, -1.21], "O263": [1.49, 1.16, 0.74], "O207": [0.18, 1.38, -1.54], "O209": [-1.95, 0.77, 0.23], "O188": [-0.79, -1.59, 1.28], "Hf173": [-1.43, 2.48, -0.79], "Hf166": [1.04, -0.29, -2.87], "O197": [2.27, -1.74, 1.15], "O226": [-0.26, 0.74, 3.01], "Hf180": [-1.44, -2.83, -0.21], "Hf151": [2.14, 2.24, -0.97], "Zn30": [0.44, 2.38, 2.21], "Zn51": [-0.01, -1.23, 3.1], "In18": [2.45, 0.08, 2.3], "O211": [2.73, 0.57, -1.97], "O231": [-0.57, 3.34, 0.78], "Hf179": [-3.72, 0.19, -0.61], "O229": [-2.99, 1.55, -1.93], "Zn38": [-2.17, 0.79, 3.29], "O119": [-2.03, -2.72, -2.24], "Zn58": [2.05, -3.53, 1.94], "O252": [1.56, -0.7, 4.21], "Hf183": [4.1, -2.16, 0.23], "O193": [-1.3, -2.47, 3.78], "O248": [-1.02, 4.15, -2.04], "O255": [3.86, 2.92, -0.33], "O202": [-3.19, 3.72, -0.27], "Hf165": [-0.88, -2.89, -3.86], "O242": [-4.7, 1.69, 0.42], "Hf152": [-4.06, -2.65, -2.03], "O88": [-3.06, -4.46, -0.84], "Hf178": [-4.02, 1.53, -3.69], "O224": [5.22, 1.81, -2.53], "O94": [-4.06, 3.76, -2.74], "Hf147": [-5.22, 3.26, -1.02], "Hf171": [-2.78, 5.17, -2.37], "O247": [-4.18, -4.4, -3.23], "O69": [4.61, 4.69, -2.27], "O75": [-2.12, -5.45, -4.32], "O99": [5.48, 4.89, 0.23]}}, "higher_forms_without_the_electronic_search": {"HSE06": [{"eV_higher": 0.1, "net_spin_moment_mu_B": 0, "new_bonds_angstrom": {"Zn52–O226": 2.19, "Hf180–O214": 2.55, "O188–Zn264": 1.97, "O197–Zn264": 2.21, "O209–Zn264": 2.17, "O214–Zn264": 2.12, "O263–Zn264": 2.08}, "broken_bonds_angstrom": {"O135–Hf166": 3.02}}], "r²SCAN": [{"eV_higher": 0.14, "net_spin_moment_mu_B": 0, "new_bonds_angstrom": {"Zn52–O226": 2.21, "Hf180–O214": 2.55, "O188–Zn264": 1.97, "O197–Zn264": 2.2, "O209–Zn264": 2.16, "O214–Zn264": 2.14, "O263–Zn264": 2.09}, "broken_bonds_angstrom": {"O135–Hf166": 3.06}}]}}], "to_add_to_HSE06's_formation_energies_eV": {"with Hf from amorphous HfO₂ that is in equilibrium with the element O": -10.39}, "charges_tried_and_not_held": {"r²SCAN": {"+4": "a hole lay in the stack's own filled states, wholly or in part", "+3": "a hole lay in the stack's own filled states, wholly or in part"}}, "agreement_of_the_functionals": {"formation_energies_of_one_sign": "5 of 5"}, "run_times": ["r²SCAN relaxation in our DFT code, 35 runs (263 atoms): 108 to 2,896 s each on 16 vCPUs (AMD EPYC, AMD EPYC 9755, Intel Xeon, Intel Xeon Platinum 8375C).", "search of the defect's forms with the learned potential PET-MAD, 2 runs (263 atoms): 244 to 321 s each on 16 vCPUs (AMD EPYC, Intel Xeon).", "r²SCAN single point with a search for lower states in our DFT code, 7 runs (263 atoms): 173 to 861 s each on 32 vCPUs (AMD EPYC, Intel Xeon).", "r²SCAN rough single points on the proposed forms in our DFT code, 4 runs (263 atoms): 229 to 285 s each on 16 vCPUs (AMD EPYC, Intel Xeon).", "relaxations with a learned potential, and not DFT, 8 runs (263 atoms): 10 to 16 s each on one shared H100.", "HSE06 relaxation in our DFT code, 2 runs (263 to 526 atoms): 42 to 44 s each on one H200.", "HSE06 single point with a search for lower states in our DFT code (263 atoms): 1,211 s on 32 vCPUs (AMD EPYC).", "HSE06 relaxation in our DFT code, 7 runs (263 atoms): 455 to 3,374 s each on 32 vCPUs (AMD EPYC, Intel Xeon).", "HSE06 single point with a search for lower states in our DFT code, 9 runs (263 atoms): 61 to 365 s each on one H100.", "HISS single point with a search for lower states in our DFT code, 5 runs (263 atoms): 82 to 109 s each on one H100.", "HISS single point with a search for lower states in our DFT code (263 atoms): 1,617 s on 32 vCPUs (AMD EPYC).", "TASK single point with a search for lower states in our DFT code, 5 runs (263 atoms): 19 to 34 s each on one H100.", "TASK single point with a search for lower states in our DFT code (263 atoms): 174 s on 32 vCPUs (AMD EPYC).", "r²SCAN relaxation in our DFT code (263 atoms): 30 s on one H100.", "HSE06 relaxation in our DFT code, 5 runs (526 atoms): 81 to 253 s each on one H100."]}